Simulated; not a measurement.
{"formula": "Mg2NbPt3", "space_group": "P4/mmm", "property": "relaxed structure and formation energy", "method": {"name": "r²SCAN", "program": "our DFT code", "known_error": "On alloys and other crystals with few anions or none in our tests, it missed measured formation enthalpies by 0.05 eV per atom and volumes by 1.5% on average. Its competing phases and elements may have used any of our builds. Put on one zero, their energies agreed within 0.13 meV per atom in nine of ten, but about one magnetic run in fifty ended in another state."}, "notes": ["A learned potential took the relaxation's first steps, and DFT finished it. No distortion of lower symmetry was looked for, except any that an order of spins or orbitals brings, so the crystal may be unstable against one.", "The values with spin–orbit coupling rest on a further run, with no atom moved. All the others leave it out. In our tests on six compounds, our DFT code and VASP differed by 0.01 eV per atom on average in the coupling's effect on the formation energy.", "The hull is built from a list of measured and predicted phases of these elements, in the same method. Most of those were relaxed by a learned potential and then loosely by DFT, which in a few left the potential's cell as it was.", "In our tests the cohesive energies of 22 transition metals missed by 0.4 eV per atom on average, and a compound carries its elements' errors in proportion.", "The states at the Fermi level are averaged over about 0.1 eV.", "A label such as Pt1 counts that element's sites, in the structure's order.", "The formation energy is relative to hcp Mg, bcc Nb and fcc Pt.", "Our list of phases has no other structure of this formula, so none was compared."], "structure": {"cell": {"a": 2.903, "c": 11.177}, "sites": [["Mg", "2g", 0, 0, 0.3406], ["Nb", "1a", 0, 0, 0], ["Pt", "1d", 0.5, 0.5, 0.5], ["Pt", "2h", 0.5, 0.5, 0.1722]], "relaxed_in": "r²SCAN", "before_relaxation": {"source": "a calculated one from the Alexandria database", "space_group": "P4/mmm", "cell": {"a": 2.934, "c": 11.241}, "sites": [["Mg", "2g", 0, 0, 0.3396], ["Nb", "1a", 0, 0, 0], ["Pt", "1d", 0.5, 0.5, 0.5], ["Pt", "2h", 0.5, 0.5, 0.1707]]}}, "values": {"formation_energy_eV_per_atom": -0.827, "energy_above_hull_meV_per_atom": 18, "cohesive_energy_eV_per_atom": 5.31, "band_gap_eV": 0.0, "states_at_fermi_level_per_eV_per_atom": 0.4, "unenhanced_sommerfeld_coefficient_mJ_per_K2_per_mol_of_atoms": 0.94, "density_g_per_cm3": 12.81, "volume_Å3_per_atom": 15.7, "magnetic_order": "none", "formation_energy_with_spin_orbit_eV_per_atom": -0.8, "band_gap_with_spin_orbit_eV": 0.0, "states_at_fermi_level_with_spin_orbit_per_eV_per_atom": 0.41, "dimensions_of_bonding": 3, "is_polar": false, "nearest_neighbours_Å": {"Mg–Pt": 2.72, "Nb–Pt": 2.81}, "neighbours": {"Mg": "8 Pt (4 at 2.72 and 4 at 2.78 Å) and 4 Mg at 2.90 Å [cuboctahedron]", "Nb": "8 Pt at 2.81 Å and 4 Nb at 2.90 Å [cuboctahedron]", "Pt1": "8 Mg at 2.72 Å and 4 Pt at 2.90 Å [cuboctahedron]", "Pt2": "4 Mg at 2.78 Å, 4 Nb at 2.81 Å and 4 Pt at 2.90 Å [cuboctahedron]"}, "shortest_distances_of_other_pairs_Å": {"Mg–Nb": 3.81}, "lowest_mixture_of_other_formulas": [{"formula": "MgPt", "space_group": "P4/mmm", "share_of_atoms": 0.667, "formation_energy_eV_per_atom": -0.912, "structure_is_by_analogy": true}, {"formula": "NbPt", "space_group": "P4/mmm", "share_of_atoms": 0.333, "formation_energy_eV_per_atom": -0.71, "structure_is_by_analogy": true}], "energy_above_that_mixture_meV_per_atom": 18}, "notes_on_the_results": {"notes": ["No lower state came from starting with parallel or opposed spins."]}, "run_times": {"relaxation_and_ground_state": ["The learned potential PET-MAD, first guess at the structure, which DFT may not use (6 atoms): 13 s on 4 vCPUs (AMD EPYC).", "Our DFT code, r²SCAN single point, 12 runs: from 6 s (6 atoms, 400 k-points, light settings) to 23 s (12 atoms, 200 k-points, spin-polarised, light settings) on 4 vCPUs, summing to 2.5 min.", "Our DFT code, r²SCAN relaxation (6 atoms, 392 k-points, 5 steps): 30 s on 4 vCPUs (Intel Xeon).", "Our DFT code, r²SCAN single point with band energies (6 atoms, 484 k-points, bands at 207 k-points): 12 s on 4 vCPUs (Intel Xeon).", "Our DFT code, r²SCAN single point with density of states (6 atoms, 200 k-points, 1,600-point k-mesh for the density of states): 9 s on 4 vCPUs (Intel Xeon).", "Our DFT code, r²SCAN+SOC single point with density of states (6 atoms, 200 k-points, 1,600-point k-mesh for the density of states): 12 s on 16 vCPUs (AMD EPYC).", "Together these used 17 vCPU-minutes."]}}